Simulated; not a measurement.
{"formula": "MnInAlTe4", "space_group": "I-4", "property": "surface energy and band edges", "of": {"face": "(1 0 1)", "terminations": ["half a plane of Te, with Te at 1.45 Å and Mn at 2.08 Å beneath it as cut", "half a plane of Te, with In at 0.68 Å beneath it as cut"]}, "method": {"name": "r²SCAN+rVV10 on a slab", "program": "dft"}, "notes": ["The cut leaves half of one plane on each side, and a face that ends in a whole plane can have very different values.", "The cut breaks 3.6 In–Te (2.80 Å), 1.2 Al–Te (2.63 Å) and 1.2 Mn–Te (2.73 Å) bonds per nm², for the two new faces together.", "The slab's two sides differ, so its energy and stress are their means, and any pair of numbers is in the order of the terminations.", "The slab is bare and stoichiometric. A learned potential (PET-OMat) chose its cut.", "The values leave out spin–orbit coupling.", "The remaining notes are on the crystal's structure and ground state.", "Without a U, the gap in r²SCAN+rVV10 of a compound with moments on an open d shell can be several times too narrow.", "With spin–orbit coupling a gap in r²SCAN+rVV10 is usually too narrow, so it needn't be nearer the real one than the gap without.", "r²SCAN+rVV10 can choose the wrong magnetic order, or give one to a crystal that really has none."], "caution": "Some of these results are doubtful; see the notes after them.", "structure": {"cell": {"a": 6.228, "c": 11.97}, "sites": [["Mn", "2a", 0, 0, 0], ["In", "2b", 0, 0, 0.5], ["Al", "2c", 0, 0.5, 0.25], ["Te", "8g", 0.2363, 0.2533, 0.8603]], "relaxed_in": "r²SCAN+rVV10", "starting_structure": "a calculated one, made by putting other elements into a structure from the Materials Project or the Crystallography Open Database and relaxing it with the learned potential PET-OMat", "slab": {"atoms": 56, "thickness_A": 22.1, "surface_cell": {"a": 6.23, "b": 13.49, "gamma": 90.0}}}, "values": {"mean_surface_energy_J_per_m2": null, "ionisation_energy_eV": null, "electron_affinity_eV": null}, "ground_state": {"method": "r²SCAN+rVV10", "program": "dft", "energy_above_hull_meV_per_atom": 0, "magnetic_order": "antiferromagnetic"}, "notes_on_the_results": {"notes": ["As cut, the slab has an electric field inside, from a polar cut or from charge that passes between its sides, and it wasn't relaxed. Another termination of this face needn't have one. Such a field tilts a slab's levels, and makes its energy depend on its thickness. So its figures are unreliable, and none is given as a value."], "on_the_method": {"known_error": "None applies, since it gives no value."}}, "run_times": {"this_property": ["The learned potential PET-OMat, first guess at the structure, which DFT may not use (14 atoms): 8 s on 4 vCPUs (AMD EPYC).", "The learned potential PET-OMat, screening and relaxations of candidate slabs, 5 runs (at most 96 atoms): from 58 s (1 face) to 4.2 min (13 faces) on 16 vCPUs, summing to 9.3 min.", "r²SCAN+rVV10 single point, 30 runs (spin-polarised): from 14 s (14 atoms, 36 k-points) to 26 min (56 atoms, 45 k-points, cell with vacuum) on 16 vCPUs, summing to 2.1 h.", "r²SCAN+rVV10 single point (84 atoms, 25 k-points, spin-polarised, cell with vacuum): 15 min on 32 vCPUs (Intel Xeon).", "r²SCAN+rVV10 relaxation in a fixed cell, 5 runs (spin-polarised, cell with vacuum): from 5.0 min (84 atoms, 4 k-points, 5 steps) to 16 min (84 atoms, 9 k-points, 6 steps) on 16 vCPUs (Intel Xeon), summing to 46 min.", "HSE06 single point with band energies (14 atoms, 18 k-points, bands at 5 k-points, spin-polarised): 92 s on 16 vCPUs (Intel Xeon).", "r²SCAN+rVV10 single point with band energies, 2 runs (spin-polarised): 28 s (14 atoms, 18 k-points, bands at 1 k-point) and 17 min (84 atoms, 4 k-points, bands at 14 k-points, cell with vacuum) on 16 vCPUs (Intel Xeon).", "HSE06 single point, 2 runs (56 atoms, spin-polarised, cell with vacuum): 2.2 min (1 k-point) and 12 min (4 k-points) on 16 vCPUs.", "Together these used 65 vCPU-hours.", "These runs were for 8 cuts of its faces together."]}}